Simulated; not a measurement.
{"material": "amorphous C₉₂H₈ at 3.455 g/cm³", "family": "covalent amorphous films", "design": {"base": "C", "second": "H", "second_percent": 8, "third": null, "third_percent": 0, "fourth": null, "fourth_percent": 0, "packing": 104}, "nominal_atomic_percent": {"C": 92.0, "H": 8.0}, "method": "One cell of this glass, which learned potentials quenched from the melt and DFT then relaxed. One cell's values scatter about the glass's. Springs hindered gas molecules from forming while it was hot, and where there is Si they also hinder any O from bonding to C or H. The density is an input. So fast a quench leaves far more dangling bonds than a real film has, and the composition may really crystallise or unmix. VASP then calculated the cells in r²SCAN+rVV10 at one k-point, without spin. A cell counts as relaxed if no force is over 0.15 eV/Å. A learned potential proposes how the ions follow a strain or a field, and directions in which it slides are pinned. That can leave one cell's modulus a fifth too high. The moduli are Voigt's averages, an upper bound. Neighbours are counted within 0.4 Å of the sum of their covalent radii but not across four-membered rings, and their means are over the atoms other than hydrogen. The mean bond length averages each kind of bond's median, and leaves out bonds to hydrogen. The formation energy is from the elements' crystals and molecules, whose runs had their own cutoff and k-meshes, with no correction. The electrons' responses are plain r²SCAN's. The spectrum is of independent electrons on a finer mesh, with the empty bands raised by HSE06's shift. The index is at 633 nm, from ε∞ in a finite field, with that spectrum's dispersion. A defect's absorption can pull a cell's index below √ε∞.", "check_against_measurements": {"summary": "Against measurements on deposited films, at their measured densities, this method's mean error, and its root-mean-square error in a change, were: Young's modulus 15% high and 31% (9 cases, and 4 with no value); index 31% high and 76% (10 cases, and 7 with no value); dielectric constant κ 4% low and 23% (13 cases, and 1 with no value). Over amorphous materials of all sorts, they were 1% high and 2% for 50 bond lengths, and 1% high and 13% for 53 coordination numbers. The index did no better than predicting no change. No formation energy or thermal conductivity was compared.", "properties": {"Young's modulus": {"bar": "missed, with an error in a change of 31%, against a bar of 22% and 143% for predicting no change", "least_change_taken_as_resolved": "37%"}, "dielectric constant κ": {"bar": "missed, with an error in a change of 23%, against a bar of 15% and 40% for predicting no change", "least_change_taken_as_resolved": "27%"}, "mean bond length": {"bar": "missed, with an error in a change of 2.7% among films, against a bar of 2% and 22% for predicting no change", "least_change_taken_as_resolved": "4%"}, "mean coordination number": {"bar": "missed, with an error in a change of 13% (15% among films), against a bar of 10% and 69% for predicting no change", "least_change_taken_as_resolved": "17%"}}, "failed": {"refractive index": "an error in a change of 76%, against a bar of 3.5% and 18% for predicting no change"}}, "atoms_in_the_cell": {"C": 100, "H": 10}, "density_g_per_cm3": 3.455, "youngs_modulus_gpa": 996.747, "mean_coordination": 3.94, "mean_bond_length_angstrom": 1.505, "formation_energy_ev_per_atom": 0.553, "pressure_gpa": 35.966, "bulk_modulus_gpa": 479.728, "shear_modulus_gpa": 431.974, "hse06_gap_between_levels_at_gamma_ev": 0.459, "failures": ["It gave no response to a field. Its ε∞ was very uneven or far too large, as a level in the gap can make it, and is left out."], "structure_from_the_learned_potential": {"cubic_cell_side_angstrom": 8.35, "positions_angstrom": {"C": [[2.049, 6.011, 3.038], [5.696, 7.776, 0.747], [3.971, 7.142, 2.264], [7.05, 6.237, 6.328], [1.421, 0.846, 7.352], [6.666, 1.52, 0.573], [0.709, 7.333, 4.671], [1.192, 6.412, 5.741], [5.242, 3.475, 8.121], [5.215, 6.768, 1.674], [1.988, 5.523, 1.589], [7.051, 7.25, 0.463], [3.292, 3.47, 3.761], [2.868, 2.554, 5.985], [4.196, 6.217, 4.511], [6.046, 5.622, 7.141], [7.398, 3.43, 7.009], [0.024, 5.732, 6.495], [0.553, 2.61, 0.706], [1.169, 3.972, 5.905], [1.347, 4.945, 3.778], [5.916, 4.024, 6.888], [5.498, 0.817, 1.245], [6.02, 2.951, 2.569], [4.807, 1.517, 6.431], [1.776, 2.046, 8.195], [4.521, 7.76, 4.657], [0.959, 2.547, 4.189], [5.535, 2.269, 5.162], [3.771, 2.149, 3.317], [3.573, 5.938, 3.15], [5.622, 5.459, 1.052], [2.554, 6.413, 0.609], [1.672, 3.017, 1.78], [7.055, 0.592, 4.711], [1.969, 0.357, 1.633], [8.23, 5.236, 3.815], [0.561, 0.113, 1.121], [3.032, 7.666, 1.162], [0.766, 1.17, 3.654], [5.578, 4.221, 3.061], [5.994, 4.513, 4.47], [3.361, 0.283, 4.941], [3.646, 0.04, 8.282], [7.949, 4.997, 0.376], [1.739, 3.493, 3.357], [0.645, 1.41, 6.177], [5.949, 8.072, 5.354], [1.633, 7.329, 3.538], [0.256, 0.419, 4.945], [3.236, 0.815, 3.607], [1.837, 5.124, 5.22], [7.299, 7.346, 2.925], [6.245, 5.17, 2.293], [7.784, 2.919, 4.305], [5.647, 0.361, 6.786], [3.327, 5.217, 5.46], [7.573, 1.963, 6.553], [4.718, 6.419, 7.267], [6.904, 0.397, 3.231], [2.264, 6.985, 6.725], [6.964, 1.97, 5.184], [8.049, 7.319, 1.624], [2.331, 4.226, 1.37], [4.047, 4.475, 2.884], [3.71, 3.741, 5.25], [5.667, 5.95, 4.348], [3.7, 5.666, 8.117], [7.423, 2.748, 2.928], [4.545, 4.646, 0.458], [6.114, 6.46, 2.874], [8.175, 4.316, 6.065], [6.89, 0.945, 7.477], [1.482, 6.761, 7.982], [3.767, 4.039, 1.496], [2.887, 2.847, 7.438], [3.441, 1.131, 6.062], [4.926, 7.779, 7.778], [1.911, 0.349, 3.09], [7.862, 6.678, 4.124], [8.113, 1.362, 1.235], [7.657, 8.039, 7.718], [4.321, 2.343, 7.774], [4.07, 1.336, 0.535], [3.417, 5.972, 6.716], [0.711, 8.101, 8.068], [7.905, 1.384, 2.691], [1.458, 2.586, 5.581], [2.486, 1.681, 1.109], [0.626, 5.567, 7.813], [7.738, 3.553, 0.163], [2.726, 0.185, 7.071], [6.703, 5.795, 0.14], [7.499, 4.29, 4.687], [4.376, 8.221, 3.198], [6.648, 6.739, 5.101], [5.515, 0.728, 2.785], [5.241, 3.684, 5.468], [6.372, 2.97, 0.735], [5.209, 2.011, 3.457]], "H": [[0.367, 6.475, 1.637], [2.793, 3.9, 7.616], [7.705, 5.049, 2.807], [4.053, 3.024, 1.444], [2.542, 7.946, 5.015], [8.27, 5.088, 1.39], [7.443, 7.397, 6.815], [3.613, 2.146, 2.276], [1.348, 4.752, 7.654], [8.014, 3.439, 2.362]]}}, "structure_relaxed_by_dft": {"cubic_cell_side_angstrom": 8.35, "positions_angstrom": {"C": [[2.006, 6.023, 3.032], [5.701, 7.774, 0.748], [3.964, 7.158, 2.263], [7.031, 6.145, 6.312], [1.427, 0.855, 7.366], [6.675, 1.512, 0.578], [0.708, 7.335, 4.686], [1.196, 6.419, 5.755], [5.247, 3.476, 8.129], [5.213, 6.765, 1.686], [2.011, 5.526, 1.598], [7.059, 7.243, 0.444], [3.283, 3.477, 3.756], [2.87, 2.555, 5.98], [4.177, 6.22, 4.508], [6.048, 5.593, 7.165], [7.399, 3.43, 7.019], [0.034, 5.751, 6.521], [0.555, 2.612, 0.714], [1.181, 3.979, 5.924], [1.273, 4.936, 3.729], [5.919, 4.011, 6.896], [5.502, 0.821, 1.246], [6.023, 2.951, 2.568], [4.808, 1.521, 6.431], [1.774, 2.054, 8.203], [4.511, 7.755, 4.667], [0.952, 2.551, 4.204], [5.537, 2.269, 5.158], [3.77, 2.154, 3.332], [3.547, 5.947, 3.143], [5.625, 5.459, 1.071], [2.585, 6.413, 0.621], [1.685, 3.035, 1.807], [7.053, 0.588, 4.721], [1.973, 0.359, 1.645], [8.239, 5.253, 3.889], [0.566, 0.115, 1.137], [3.037, 7.679, 1.167], [0.766, 1.171, 3.663], [5.54, 4.218, 3.06], [5.976, 4.515, 4.464], [3.361, 0.283, 4.95], [3.647, 0.045, 8.287], [7.975, 5.0, 0.384], [1.723, 3.488, 3.355], [0.645, 1.412, 6.188], [5.952, 8.068, 5.376], [1.621, 7.326, 3.546], [0.26, 0.424, 4.955], [3.24, 0.814, 3.617], [1.829, 5.116, 5.269], [7.293, 7.337, 2.931], [6.307, 5.125, 2.294], [7.786, 2.919, 4.313], [5.655, 0.362, 6.795], [3.327, 5.218, 5.452], [7.578, 1.965, 6.56], [4.724, 6.414, 7.279], [6.902, 0.393, 3.243], [2.272, 6.994, 6.735], [6.968, 1.973, 5.192], [8.05, 7.321, 1.632], [2.328, 4.228, 1.311], [4.039, 4.479, 2.869], [3.703, 3.738, 5.244], [5.64, 5.948, 4.344], [3.708, 5.664, 8.12], [7.421, 2.738, 2.94], [4.562, 4.641, 0.466], [6.111, 6.446, 2.87], [8.198, 4.327, 6.105], [6.897, 0.948, 7.484], [1.491, 6.777, 7.998], [3.76, 4.049, 1.483], [2.881, 2.852, 7.434], [3.447, 1.134, 6.063], [4.93, 7.782, 7.787], [1.916, 0.355, 3.102], [7.855, 6.67, 4.138], [8.117, 1.361, 1.243], [7.677, 8.028, 7.681], [4.323, 2.351, 7.766], [4.075, 1.344, 0.53], [3.428, 5.977, 6.714], [0.727, 8.112, 8.09], [7.905, 1.379, 2.702], [1.456, 2.584, 5.581], [2.479, 1.695, 1.125], [0.647, 5.572, 7.83], [7.74, 3.552, 0.18], [2.726, 0.191, 7.073], [6.722, 5.788, 0.163], [7.487, 4.303, 4.631], [4.379, 8.225, 3.209], [6.639, 6.721, 5.108], [5.518, 0.729, 2.788], [5.238, 3.683, 5.474], [6.369, 2.964, 0.753], [5.209, 2.012, 3.462]], "H": [[0.36, 6.474, 1.655], [2.793, 3.901, 7.633], [7.306, 4.788, 2.269], [4.029, 3.032, 1.435], [2.536, 7.967, 5.045], [0.02, 5.096, 1.375], [7.613, 7.577, 6.708], [3.63, 2.136, 2.296], [1.381, 4.778, 7.691], [8.046, 3.422, 2.399]]}}, "run_times": ["melt and quenches on learned NEPs in LAMMPS, and an anneal on PET-MAD-S 1.6, 6 runs (103 to 110 atoms): 4,279 to 7,932 s each on 4 vCPUs (AMD EPYC, Intel Xeon).", "r²SCAN+rVV10 relaxation in VASP, 6 runs (103 to 110 atoms): 311 to 662 s each on 16 vCPUs (AMD EPYC).", "r²SCAN response to a field in VASP, 3 runs (103 to 110 atoms): 486 to 845 s each on 16 vCPUs (AMD EPYC, Intel Xeon).", "r²SCAN+rVV10 force constants in VASP (104 atoms): 302 s on 16 vCPUs (Intel Xeon).", "r²SCAN+rVV10 elastic constants in VASP, 5 runs (103 to 110 atoms): 617 to 1,029 s each on 16 vCPUs (AMD EPYC).", "HSE06 levels in VASP, 4 runs (103 to 110 atoms): 48 to 389 s each on 16 vCPUs (AMD EPYC).", "r²SCAN optical spectrum in VASP, 4 runs (103 to 110 atoms): 228 to 305 s each on 16 vCPUs (AMD EPYC).", "r²SCAN response to a field in VASP, with no result: 2,113 s on 16 vCPUs (AMD EPYC).", "r²SCAN+rVV10 force constants in VASP, with no result, 2 runs: 179 to 371 s each on 16 vCPUs (AMD EPYC, Intel Xeon).", "r²SCAN+rVV10 elastic constants in VASP, with no result: 431 s on 16 vCPUs (AMD EPYC)."]}